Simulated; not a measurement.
{"formula": "BaZn2F7", "space_group": "Cmmm", "property": "optical response and colour of a metal", "method": {"name": "r²SCAN", "program": "dft", "known_error": "In our tests on 21 metals, its reflectance near 633 nm missed the measured one by 4 percentage points in the median, but by 19 to 28 in copper, TiN and AuAl₂, and in an earlier test by 38 in VN."}, "notes": ["The spectrum is that of independent particles, without local fields or spin–orbit coupling. The free electrons' damping isn't calculated, but taken as 0.1 eV. The transitions between bands are smeared by 0.1 eV, and their lifetimes, which would smooth peaks and dips, are left out.", "A reflectance is a flat surface's at normal incidence, and the colour is that of its mirror reflection in daylight. They and ε are means over polarisations. The film is free-standing and has that mean ε, and the sunlight is AM1.5G. The sphere is far smaller than the wavelength, and a value for a range is a mean over photon energy.", "These are the figures of the magnetic order that is given, and can change much with that order. The plasma energy and colour can be far off if the moments are false.", "The lowest plasmon is taken as the first energy at which ε₁ rises through zero with an ε₂ under 2, or under 5 if that zero is sharp. The strongest peak of energy loss can lie far higher.", "The remaining notes are on the crystal's structure and ground state.", "r²SCAN can give a metal moments that are too large, or that the real one lacks, and can choose the wrong order."], "caution": "The crystal's structure or ground state is in some doubt; see the notes after the results.", "values": {"unscreened_plasma_energy_of_free_electrons_eV": 1.61, "least_unscreened_plasma_energy_over_polarisations_eV": 0.48, "polarisation_of_plasmon_and_onset": "along c", "lowest_plasmon_eV": 1.61, "interband_onset_eV": null, "width_of_clear_window_above_plasmon_eV": 6.7, "reflectance_percent": {"450 nm": 3, "550 nm": 3, "633 nm": 4, "650 nm": 5}, "permittivity_at_633_nm": {"ε1": 0.82, "ε2": 0.78}, "interband_ε2": {"0.5 eV": 7.9, "0.75 eV": 3.7, "1 eV": 2.1, "1.25 eV": 1.8, "1.5 eV": 1.5, "2 eV": 0.75, "3 eV": 0.49, "5 eV": 0.01}, "colour_CIELAB": {"L*": 20, "a*": 13, "b*": 2, "C*": 14}, "sunlight_absorbed_by_an_opaque_piece_percent": 79, "daylight_through_a_10_nm_film_percent": 94, "width_of_hyperbolic_range_eV": 0.0, "absorption_of_a_small_sphere_in_water_um2_per_um3": {"400 to 700 nm": 6.5, "700 to 1350 nm": 20}, "mean_interband_ε2_from_800_to_2500_nm": 3.0}, "structure": {"cell": {"a": 6.426, "b": 10.471, "c": 3.901}, "sites": [["Ba", "2a", 0, 0, 0], ["Zn", "4j", 0, 0.3107, 0.5], ["F", "2c", 0.5, 0, 0.5], ["F", "4i", 0, 0.2959, 0], ["F", "8q", 0.1875, 0.1403, 0.5]], "relaxed_in": "r²SCAN", "starting_structure": "a calculated one from the Alexandria database"}, "ground_state": {"method": "r²SCAN", "program": "dft", "energy_above_hull_meV_per_atom": 80, "magnetic_order": "ferromagnetic"}, "notes_on_the_results": {"notes": ["The free electrons' plasma energy is 1.61 eV (1.9 along a, 0.5 along b and 2.0 along c). The plasmon is given for light polarised along c, where the crystal conducts best. With the transitions between bands, the lowest plasmon lies at 1.61 eV, where that polarisation's ε₁ rises through zero and ε₂, with the free electrons' part, is 0.84. By axis, the lowest plasmons are: 1.53 eV along a, none under 8 eV (a zero at 1.09 eV is too damped) along b and 1.61 eV along c.", "Up to 8 eV, the mean ε₂ of the transitions between bands has a local peak of 0.65 at 2.9 eV. For light polarised along c, the ε₂ of the transitions between bands is already over 1 at 0.3 eV, the lowest energy that is looked at, so no onset is given. But it falls under 1 higher up. Counting only energies below 5 eV, it stays there longest from 1.55 eV, and that stretch ends at 8.31 eV. It stays under 1 from the plasmon up to 8.31 eV, which is a clear window of 6.70 eV.", "At 633 nm, depending on the polarisation, it reflects 1% along a, 8% along b and 4% along c, a contrast of 8 points by the unrounded values.", "Between 0.5 and 5 eV, a small sphere of it in water absorbs with its most prominent peak at 0.93 eV, where its cross-section for each volume is 49 μm² per μm³ and ε is −3.4 + 1.1i for the polarisation that absorbs most. The sphere's plasmon needs ε₁ near −3.5 and a small ε₂.", "From 1.09 eV to 1.61 eV, ε₁ is negative for one polarisation and positive for another, and that is the widest of several such stretches. But to count as hyperbolic it has to be larger in size than ε₂ in both, and no such range is 0.05 eV wide. Within that stretch it comes nearest at 1.20 eV, where ε is −1.5 + 1.6i along a, 0.72 + 3.1i along b and −0.70 + 1.1i along c.", "The remaining notes are on the crystal's structure and ground state.", "The crystal lies 80 meV per atom above another structure of this formula, one built by analogy with a form of BaZnGaF₇, in space group P2_1/c.", "The crystal's carriers and moments are those of holes in its anions' p bands. A functional without exact exchange spreads such holes too far, and so can a hybrid on the same symmetric structure. A real crystal would probably trap them, on single anions or in bonds between two, and not be a magnetic metal."]}, "run_times": {"this_property": ["r²SCAN single point with independent-particle optics (10 atoms, 704 k-points, 176-point k-mesh for the optics, 89 bands, k·p interpolation between the k-points, spin-polarised): 30 s on 16 vCPUs (AMD EPYC)."]}}